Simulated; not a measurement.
{"formula": "Tl2Te3", "space_group": "C2/c", "property": "Seebeck coefficient against doping and temperature", "of": {"carriers": "electrons"}, "method": {"name": "Boltzmann equation at a constant relaxation time, on r²SCAN's bands with spin–orbit coupling and without rVV10", "program": "The DFT code and BoltzTraP2 26.3.1", "known_error": "In our tests on 18 doped crystals with gaps under 1 eV in r²SCAN, it missed 76 measured coefficients by 24 μV/K in the median, and nine in ten by under 100."}, "notes": ["BoltzTraP2 interpolated the bands from 654 k-points that symmetry leaves distinct, and misses further points near the edges by about 6 meV.", "The undoped values hang on the gap, and the coefficient above all on the assumption that electrons and holes have the same relaxation time. At 300 K they hold only for a perfect crystal, since a real one's defects can outnumber so few carriers.", "Each mass is that of one parabolic band with as many electrons and the same conductivity or Seebeck coefficient. Those are of the electrons alone, and count the undoped crystal's own among them.", "The values without an axis are for grains of all orientations side by side. In so low a symmetry the axes are the conductivity's principal ones, which are found anew at each doping and temperature.", "While one sign of carrier conducts, the coefficient depends on how the relaxation time changes with energy, and not on its length. The second set of values has scattering in proportion to the density of states, which in doped crystals missed measurements by more, nearly always falling short, and sometimes had the wrong sign.", "Doping only moves the Fermi level in the static crystal's bands, which is crude at 10²¹ per cm³. Phonon drag and polarons are left out, and whether the crystal can be so doped or so heated isn't calculated.", "The remaining notes are on the crystal's structure and ground state.", "Without spin–orbit coupling, a narrow gap in r²SCAN+rVV10 of a compound of Sb, Te, Hg or Tl can be too wide as well as too narrow.", "With spin–orbit coupling a gap in r²SCAN+rVV10 is usually too narrow, so it needn't be nearer the real one than the gap without."], "caution": "Some of these results are doubtful; see the notes after them.", "structure": {"cell": {"a": 13.274, "b": 6.563, "c": 7.997, "beta": 106.7}, "sites": [["Tl", "8f", 0.107, 0.1559, 0.4493], ["Te", "4e", 0, 0.6389, 0.25], ["Te", "8f", 0.1822, 0.3557, 0.0786]], "relaxed_in": "r²SCAN+rVV10", "starting_structure": "a calculated one from the Materials Project"}, "values": {"net_doping_per_cm3": [1e+18, 1e+19, 1e+20, 1e+21], "seebeck_coefficient_microvolt_per_K": {"300 K": [-394, -206, -90, -34], "600 K": [-462, -326, -171, -60], "900 K": [-239, -340, -227, -80]}, "seebeck_coefficient_with_scattering_by_density_of_states_microvolt_per_K": {"300 K": [-339, -154, -9, -1], "600 K": [-406, -232, -64, -4], "900 K": [-294, -270, -116, -11]}, "seebeck_coefficient_by_axis_microvolt_per_K": {"best conducting": {"300 K": [-392, -203, -81, -30], "600 K": [-480, -316, -159, -56], "900 K": [-323, -356, -216, -74]}, "second": {"300 K": [-391, -202, -83, -44], "600 K": [-458, -314, -157, -74], "900 K": [-77, -327, -211, -97]}, "third": {"300 K": [-415, -229, -138, -29], "600 K": [-402, -391, -229, -51], "900 K": [-234, -315, -276, -70]}}, "conductivity_over_relaxation_time_1e18_per_ohm_m_s": {"300 K": [0.12, 1.2, 11, 72], "600 K": [0.13, 1.1, 9.8, 66], "900 K": [0.61, 1.1, 8.5, 58]}, "conductivity_over_relaxation_time_by_axis_1e18_per_ohm_m_s": {"best conducting": {"300 K": [0.23, 2.3, 19, 110], "600 K": [0.22, 1.9, 17, 97], "900 K": [0.91, 1.9, 14, 85]}, "second": {"300 K": [0.11, 1.0, 8.6, 66], "600 K": [0.1, 0.87, 7.5, 59], "900 K": [0.46, 0.85, 6.2, 51]}, "third": {"300 K": [0.035, 0.36, 4.6, 45], "600 K": [0.057, 0.46, 5.3, 41], "900 K": [0.46, 0.7, 5.4, 36]}}, "undoped_seebeck_coefficient_microvolt_per_K": {"300 K": -367, "600 K": -244, "900 K": -208}, "undoped_seebeck_coefficient_with_scattering_by_density_of_states_microvolt_per_K": {"300 K": -691, "600 K": -410, "900 K": -290}, "undoped_seebeck_coefficient_by_axis_microvolt_per_K": {"best conducting": {"300 K": -684, "600 K": -393, "900 K": -300}, "second": {"300 K": -451, "600 K": -272, "900 K": -40}, "third": {"300 K": 452, "600 K": 108, "900 K": -205}}, "undoped_conductivity_over_relaxation_time_1e18_per_ohm_m_s": {"300 K": 0.00011, "600 K": 0.053, "900 K": 0.58}, "undoped_conductivity_over_relaxation_time_by_axis_1e18_per_ohm_m_s": {"best conducting": {"300 K": 0.00016, "600 K": 0.08, "900 K": 0.85}, "second": {"300 K": 8.6e-05, "600 K": 0.041, "900 K": 0.46}, "third": {"300 K": 7.1e-05, "600 K": 0.037, "900 K": 0.43}}, "undoped_carriers_of_each_sign_per_cm3": {"300 K": 590000000000000.0, "600 K": 3.5e+17, "900 K": 4.7e+18}, "fermi_level_above_the_conduction_band_bottom_eV": {"300 K": [-0.05, 0.02, 0.14, 0.37], "600 K": [-0.16, -0.05, 0.11, 0.35], "900 K": [-0.2, -0.13, 0.05, 0.33]}, "conductivity_mass_in_electron_masses": {"300 K": [0.23, 0.23, 0.26, 0.39], "600 K": [0.26, 0.26, 0.29, 0.43], "900 K": [0.31, 0.31, 0.33, 0.49]}, "seebeck_mass_in_electron_masses": {"300 K": [0.46, 0.47, 0.68, 1.1], "600 K": [0.61, 0.63, 0.8, 1.0], "900 K": [0.79, 0.79, 0.88, 0.93]}, "highest_power_factor_over_relaxation_time_1e10_W_per_m_K2_s": {"300 K": 13, "600 K": 37, "900 K": 56}, "doping_at_that_power_factor_per_cm3": {"300 K": 3e+20, "600 K": 3e+20, "900 K": 3e+20}, "seebeck_coefficient_at_that_power_factor_microvolt_per_K": {"300 K": -67, "600 K": -114, "900 K": -148}, "with_a_coefficient_of_at_least_100_microvolt_per_K": {"highest_power_factor_over_relaxation_time_1e10_W_per_m_K2_s": {"300 K": 6.9}, "doping_at_that_power_factor_per_cm3": {"300 K": 6e+19}, "seebeck_coefficient_at_that_power_factor_microvolt_per_K": {"300 K": -100}}, "gap_of_these_bands_eV": 0.52}, "ground_state": {"method": "r²SCAN+rVV10", "program": "dft", "energy_above_hull_meV_per_atom": 0, "magnetic_order": "none"}, "notes_on_the_results": {"notes": ["The undoped crystal's own electrons and holes change the coefficient by 10 μV/K or more up to 10¹⁸ per cm³ at 600 K and up to 10¹⁹ at 900 K, and the second set's often at heavier doping and lower temperature too. Those values hang on the gap, and on giving electrons and holes the same relaxation time. r²SCAN usually makes a gap too narrow. HSE06 gives these bands a gap of 0.68 eV.", "The bands have a gap of 0.52 eV, against a gap of 0.72 eV without spin–orbit coupling.", "Within 0.3 eV of their bottom, the conduction bands have minima at a point near k = (0.93, 0, −0.23) (2 valleys), at the zone-boundary point k = (0.5, 0.5, −0.5) (2 valleys, 0.15 eV higher) and at a point near k = (0.27, 0, 0.19) (2 valleys, 0.15 eV higher). Here k is in the reciprocal axes of the conventional cell. Valleys with a barrier of under 15 meV between them count as one.", "The highest power factor is sought among the dopings of 10¹⁷ to 10²¹ per cm³ that give the coefficient the carriers' own sign, and leave the Fermi level within 0.5 eV of the gap. At 300 K its coefficient is under 100 μV/K in size, so the carriers' own conduction of heat would leave a poor thermoelectric.", "The remaining notes are on the crystal's structure and ground state.", "Only estimates put some other structures of this formula higher, so one may still be lower. They rest partly on a stored DFT result in the DFT code's r²SCAN, shifted by a fit to the scale of the DFT code's r²SCAN+rVV10, and partly on a structure that a learned potential relaxed, and DFT didn't."]}, "run_times": {"this_property": ["r²SCAN single point, 2 runs (10 atoms): 7 s (30 k-points) and 18 s (120 k-points) on 4 vCPUs (AMD EPYC).", "r²SCAN single point with band energies, 3 runs (10 atoms, 72 k-points): from 10 s (bands at 58 k-points) to 13 s (bands at 113 k-points) on 16 vCPUs (AMD EPYC), summing to 33 s.", "r²SCAN single point with band energies (10 atoms, 72 k-points, bands at 15 k-points): 18 s on 4 vCPUs (AMD EPYC).", "r²SCAN+SOC single point with band energies, 5 runs (10 atoms, 72 k-points): from 25 s (bands at 37 k-points) to 89 s (bands at 201 k-points) on 16 vCPUs (AMD EPYC), summing to 4.8 min.", "BoltzTraP2, band interpolation and Boltzmann transport (10 atoms, 9 bands, 654 irreducible k-points): 32 s on 4 vCPUs (AMD EPYC).", "BoltzTraP2, band interpolation and search for valleys (10 atoms, 9 bands, 654 irreducible k-points): 25 s on 4 vCPUs (AMD EPYC).", "Together these used 93 vCPU-minutes."]}}